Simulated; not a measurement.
{"series": "A molecule breaks one of a surface atom's bonds (the etchant: HF; the proton's relay: none; the surface: diamond(100)-(2×1), with one H on each dimer atom; the site: 1; the atom's end groups: H; the atom's bonds to the solid: 3; the kind of bond: one to the solid)", "what_changes": "the bond", "about": "These values are gathered from the members' own records, and the series may have further members that aren't given here. A pair of members is compared in the methods that have both. The methods disagree on it if two put it in opposite orders, each by more than any stated margin, and it's otherwise too close to tell if one is within that margin. Signs are counted likewise. A percentage is null where the mean size is within the margin. Agreement between methods doesn't show that they're right.", "quantities": [{"quantity": "the barrier from the lowest earlier minimum on the surface to the saddle, in eV", "methods_and_checks": ["Plane-wave PAW DFT on slabs in VASP 6.6.1, with no zero-point terms. A learned potential proposed the structures, r²SCAN+rVV10 converged them, and any other method is a single point on those. Where 17 saddles from the same search were set against experiments, mostly for small molecules on silicon and metals, r²SCAN+rVV10's energy from the gas was off by 0.38 eV on average (70% of their mean size), and too low in 16. Against seven measured activation energies of eliminations from silanes, halodisilanes and germanes in the gas, r²SCAN+rVV10 with zero-point terms was off by 0.18 eV on average (8%), and missed our mark on the changes between like reactions (0.28 eV off, or about 100% of their mean size). On those molecules ωB97M-V (7%) and CCSD(T) (5%) met our marks. The highest step of one atom's removal didn't predict the measured activation energies of eight whole etches of Si and SiO₂, and missed our mark. Three of those, all by halogens or their atoms, had a stage for which no path to a stable product was found, and the other five were off by 0.8 eV on average (about 80%). These checks, and any counts of repeated searches, are from calculations in our DFT code, another code. The quickest 26 of 28 steps that were searched afresh in both codes had the same sort of outcome, though in one a search found only a part of the path. Their r²SCAN+rVV10 barriers and other energies differed by a mean 0.018 eV (under 2%), and by at most 0.05 eV but for two reaction energies (0.13 and 0.28 eV), whose searches probably found different products. The other 2 weren't compared. RPBE has no dispersion term, so can put a state that dispersion binds, as it does a large adsorbed molecule, far too high. The methods' agreement is therefore also counted without it. A value “on a cluster” is a hybrid's on the slab, corrected to the named method on a cluster that is cut from it, and so isn't independent of that hybrid's."], "members": [{"member": "to *C (a back bond)", "r²SCAN+rVV10": 4.37, "CCSD(T) on a cluster": 4.87, "HSE06-D3(BJ)": 4.67, "rev-vdW-DF2": 4.23, "RPBE": 4.51, "ωB97M-V on a cluster": 4.75}, {"member": "to *CH (a dimer bond)", "r²SCAN+rVV10": 2.68, "CCSD(T) on a cluster": 3.28, "HSE06-D3(BJ)": 3.0, "rev-vdW-DF2": 2.56, "RPBE": 2.8, "ωB97M-V on a cluster": 3.08}], "agreement": {"margin": 0.03, "all methods but CCSD(T) on a cluster and RPBE and ωB97M-V on a cluster": {"on_each_member's_sign": {"agree": 2, "disagree": 0}, "on_each_pair's_order": {"agree": 1, "disagree": 0}}, "all methods": {"on_each_member's_sign": {"agree": 2, "disagree": 0}, "on_each_pair's_order": {"agree": 1, "disagree": 0}}, "HSE06-D3(BJ) against r²SCAN+rVV10": {"on_each_member's_sign": {"agree": 2, "disagree": 0}, "on_each_pair's_order": {"agree": 1, "disagree": 0}, "mean_difference": 0.31, "mean_absolute_difference_as_percent_of_the_mean_size": 8.8, "mean_absolute_difference_in_changes_between_members_as_percent_of_their_mean_size": 1.2}, "rev-vdW-DF2 against r²SCAN+rVV10": {"on_each_member's_sign": {"agree": 2, "disagree": 0}, "on_each_pair's_order": {"agree": 1, "disagree": 0}, "mean_difference": -0.13, "mean_absolute_difference_as_percent_of_the_mean_size": 3.7, "mean_absolute_difference_in_changes_between_members_as_percent_of_their_mean_size": 1.2}, "CCSD(T) on a cluster against r²SCAN+rVV10": {"on_each_member's_sign": {"agree": 2, "disagree": 0}, "on_each_pair's_order": {"agree": 1, "disagree": 0}, "mean_difference": 0.55, "mean_absolute_difference_as_percent_of_the_mean_size": 15.6, "mean_absolute_difference_in_changes_between_members_as_percent_of_their_mean_size": 5.9}, "RPBE against r²SCAN+rVV10": {"on_each_member's_sign": {"agree": 2, "disagree": 0}, "on_each_pair's_order": {"agree": 1, "disagree": 0}, "mean_difference": 0.13, "mean_absolute_difference_as_percent_of_the_mean_size": 3.7, "mean_absolute_difference_in_changes_between_members_as_percent_of_their_mean_size": 1.2}, "ωB97M-V on a cluster against r²SCAN+rVV10": {"on_each_member's_sign": {"agree": 2, "disagree": 0}, "on_each_pair's_order": {"agree": 1, "disagree": 0}, "mean_difference": 0.39, "mean_absolute_difference_as_percent_of_the_mean_size": 11.1, "mean_absolute_difference_in_changes_between_members_as_percent_of_their_mean_size": 1.2}}}, {"quantity": "the largest rise on the whole way from the reactants to the products, any desorption included, in eV", "methods_and_checks": ["Plane-wave PAW DFT on slabs in VASP 6.6.1, with no zero-point terms. A learned potential proposed the structures, r²SCAN+rVV10 converged them, and any other method is a single point on those. Where 17 saddles from the same search were set against experiments, mostly for small molecules on silicon and metals, r²SCAN+rVV10's energy from the gas was off by 0.38 eV on average (70% of their mean size), and too low in 16. Against seven measured activation energies of eliminations from silanes, halodisilanes and germanes in the gas, r²SCAN+rVV10 with zero-point terms was off by 0.18 eV on average (8%), and missed our mark on the changes between like reactions (0.28 eV off, or about 100% of their mean size). On those molecules ωB97M-V (7%) and CCSD(T) (5%) met our marks. The highest step of one atom's removal didn't predict the measured activation energies of eight whole etches of Si and SiO₂, and missed our mark. Three of those, all by halogens or their atoms, had a stage for which no path to a stable product was found, and the other five were off by 0.8 eV on average (about 80%). These checks, and any counts of repeated searches, are from calculations in our DFT code, another code. The quickest 26 of 28 steps that were searched afresh in both codes had the same sort of outcome, though in one a search found only a part of the path. Their r²SCAN+rVV10 barriers and other energies differed by a mean 0.018 eV (under 2%), and by at most 0.05 eV but for two reaction energies (0.13 and 0.28 eV), whose searches probably found different products. The other 2 weren't compared. RPBE has no dispersion term, so can put a state that dispersion binds, as it does a large adsorbed molecule, far too high. The methods' agreement is therefore also counted without it. A value “on a cluster” is a hybrid's on the slab, corrected to the named method on a cluster that is cut from it, and so isn't independent of that hybrid's."], "members": [{"member": "to *C (a back bond)", "r²SCAN+rVV10": 4.37, "CCSD(T) on a cluster": 4.87, "HSE06-D3(BJ)": 4.67, "rev-vdW-DF2": 4.23, "RPBE": 4.57, "ωB97M-V on a cluster": 4.75}, {"member": "to *CH (a dimer bond)", "r²SCAN+rVV10": 2.68, "CCSD(T) on a cluster": 3.28, "HSE06-D3(BJ)": 3.0, "rev-vdW-DF2": 2.56, "RPBE": 2.8, "ωB97M-V on a cluster": 3.08}], "agreement": {"margin": 0.03, "all methods but CCSD(T) on a cluster and RPBE and ωB97M-V on a cluster": {"on_each_member's_sign": {"agree": 2, "disagree": 0}, "on_each_pair's_order": {"agree": 1, "disagree": 0}}, "all methods": {"on_each_member's_sign": {"agree": 2, "disagree": 0}, "on_each_pair's_order": {"agree": 1, "disagree": 0}}, "HSE06-D3(BJ) against r²SCAN+rVV10": {"on_each_member's_sign": {"agree": 2, "disagree": 0}, "on_each_pair's_order": {"agree": 1, "disagree": 0}, "mean_difference": 0.31, "mean_absolute_difference_as_percent_of_the_mean_size": 8.8, "mean_absolute_difference_in_changes_between_members_as_percent_of_their_mean_size": 1.2}, "rev-vdW-DF2 against r²SCAN+rVV10": {"on_each_member's_sign": {"agree": 2, "disagree": 0}, "on_each_pair's_order": {"agree": 1, "disagree": 0}, "mean_difference": -0.13, "mean_absolute_difference_as_percent_of_the_mean_size": 3.7, "mean_absolute_difference_in_changes_between_members_as_percent_of_their_mean_size": 1.2}, "CCSD(T) on a cluster against r²SCAN+rVV10": {"on_each_member's_sign": {"agree": 2, "disagree": 0}, "on_each_pair's_order": {"agree": 1, "disagree": 0}, "mean_difference": 0.55, "mean_absolute_difference_as_percent_of_the_mean_size": 15.6, "mean_absolute_difference_in_changes_between_members_as_percent_of_their_mean_size": 5.9}, "RPBE against r²SCAN+rVV10": {"on_each_member's_sign": {"agree": 2, "disagree": 0}, "on_each_pair's_order": {"agree": 1, "disagree": 0}, "mean_difference": 0.16, "mean_absolute_difference_as_percent_of_the_mean_size": 4.5, "mean_absolute_difference_in_changes_between_members_as_percent_of_their_mean_size": 4.7}, "ωB97M-V on a cluster against r²SCAN+rVV10": {"on_each_member's_sign": {"agree": 2, "disagree": 0}, "on_each_pair's_order": {"agree": 1, "disagree": 0}, "mean_difference": 0.39, "mean_absolute_difference_as_percent_of_the_mean_size": 11.1, "mean_absolute_difference_in_changes_between_members_as_percent_of_their_mean_size": 1.2}}}, {"quantity": "the saddle's energy from the gas, in eV", "methods_and_checks": ["Plane-wave PAW DFT on slabs in VASP 6.6.1, with no zero-point terms. A learned potential proposed the structures, r²SCAN+rVV10 converged them, and any other method is a single point on those. Where 17 saddles from the same search were set against experiments, mostly for small molecules on silicon and metals, r²SCAN+rVV10's energy from the gas was off by 0.38 eV on average (70% of their mean size), and too low in 16. Against seven measured activation energies of eliminations from silanes, halodisilanes and germanes in the gas, r²SCAN+rVV10 with zero-point terms was off by 0.18 eV on average (8%), and missed our mark on the changes between like reactions (0.28 eV off, or about 100% of their mean size). On those molecules ωB97M-V (7%) and CCSD(T) (5%) met our marks. The highest step of one atom's removal didn't predict the measured activation energies of eight whole etches of Si and SiO₂, and missed our mark. Three of those, all by halogens or their atoms, had a stage for which no path to a stable product was found, and the other five were off by 0.8 eV on average (about 80%). These checks, and any counts of repeated searches, are from calculations in our DFT code, another code. The quickest 26 of 28 steps that were searched afresh in both codes had the same sort of outcome, though in one a search found only a part of the path. Their r²SCAN+rVV10 barriers and other energies differed by a mean 0.018 eV (under 2%), and by at most 0.05 eV but for two reaction energies (0.13 and 0.28 eV), whose searches probably found different products. The other 2 weren't compared. RPBE has no dispersion term, so can put a state that dispersion binds, as it does a large adsorbed molecule, far too high. The methods' agreement is therefore also counted without it. A value “on a cluster” is a hybrid's on the slab, corrected to the named method on a cluster that is cut from it, and so isn't independent of that hybrid's."], "members": [{"member": "to *C (a back bond)", "r²SCAN+rVV10": 4.23, "CCSD(T) on a cluster": 4.79, "HSE06-D3(BJ)": 4.56, "rev-vdW-DF2": 4.13, "RPBE": 4.57, "ωB97M-V on a cluster": 4.65}, {"member": "to *CH (a dimer bond)", "r²SCAN+rVV10": 2.5, "CCSD(T) on a cluster": 3.16, "HSE06-D3(BJ)": 2.87, "rev-vdW-DF2": 2.43, "RPBE": 2.83, "ωB97M-V on a cluster": 2.95}], "agreement": {"margin": 0.03, "all methods but CCSD(T) on a cluster and RPBE and ωB97M-V on a cluster": {"on_each_member's_sign": {"agree": 2, "disagree": 0}, "on_each_pair's_order": {"agree": 1, "disagree": 0}}, "all methods": {"on_each_member's_sign": {"agree": 2, "disagree": 0}, "on_each_pair's_order": {"agree": 1, "disagree": 0}}, "HSE06-D3(BJ) against r²SCAN+rVV10": {"on_each_member's_sign": {"agree": 2, "disagree": 0}, "on_each_pair's_order": {"agree": 1, "disagree": 0}, "mean_difference": 0.35, "mean_absolute_difference_as_percent_of_the_mean_size": 10.4, "mean_absolute_difference_in_changes_between_members_as_percent_of_their_mean_size": 2.3}, "rev-vdW-DF2 against r²SCAN+rVV10": {"on_each_member's_sign": {"agree": 2, "disagree": 0}, "on_each_pair's_order": {"agree": 1, "disagree": 0}, "mean_difference": -0.085, "mean_absolute_difference_as_percent_of_the_mean_size": 2.5, "mean_absolute_difference_in_changes_between_members_as_percent_of_their_mean_size": 1.7}, "CCSD(T) on a cluster against r²SCAN+rVV10": {"on_each_member's_sign": {"agree": 2, "disagree": 0}, "on_each_pair's_order": {"agree": 1, "disagree": 0}, "mean_difference": 0.61, "mean_absolute_difference_as_percent_of_the_mean_size": 18.1, "mean_absolute_difference_in_changes_between_members_as_percent_of_their_mean_size": 5.8}, "RPBE against r²SCAN+rVV10": {"on_each_member's_sign": {"agree": 2, "disagree": 0}, "on_each_pair's_order": {"agree": 1, "disagree": 0}, "mean_difference": 0.335, "mean_absolute_difference_as_percent_of_the_mean_size": 10.0, "mean_absolute_difference_in_changes_between_members_as_percent_of_their_mean_size": 0.6}, "ωB97M-V on a cluster against r²SCAN+rVV10": {"on_each_member's_sign": {"agree": 2, "disagree": 0}, "on_each_pair's_order": {"agree": 1, "disagree": 0}, "mean_difference": 0.435, "mean_absolute_difference_as_percent_of_the_mean_size": 12.9, "mean_absolute_difference_in_changes_between_members_as_percent_of_their_mean_size": 1.7}}}, {"quantity": "the adsorption energy, in eV", "methods_and_checks": ["Plane-wave PAW DFT on slabs in VASP 6.6.1, with no zero-point terms. A learned potential proposed the structures, r²SCAN+rVV10 converged them, and any other method is a single point on those. Where 17 saddles from the same search were set against experiments, mostly for small molecules on silicon and metals, r²SCAN+rVV10's energy from the gas was off by 0.38 eV on average (70% of their mean size), and too low in 16. Against seven measured activation energies of eliminations from silanes, halodisilanes and germanes in the gas, r²SCAN+rVV10 with zero-point terms was off by 0.18 eV on average (8%), and missed our mark on the changes between like reactions (0.28 eV off, or about 100% of their mean size). On those molecules ωB97M-V (7%) and CCSD(T) (5%) met our marks. The highest step of one atom's removal didn't predict the measured activation energies of eight whole etches of Si and SiO₂, and missed our mark. Three of those, all by halogens or their atoms, had a stage for which no path to a stable product was found, and the other five were off by 0.8 eV on average (about 80%). These checks, and any counts of repeated searches, are from calculations in our DFT code, another code. The quickest 26 of 28 steps that were searched afresh in both codes had the same sort of outcome, though in one a search found only a part of the path. Their r²SCAN+rVV10 barriers and other energies differed by a mean 0.018 eV (under 2%), and by at most 0.05 eV but for two reaction energies (0.13 and 0.28 eV), whose searches probably found different products. The other 2 weren't compared. RPBE has no dispersion term, so can put a state that dispersion binds, as it does a large adsorbed molecule, far too high. The methods' agreement is therefore also counted without it. A value “on a cluster” is a hybrid's on the slab, corrected to the named method on a cluster that is cut from it, and so isn't independent of that hybrid's."], "members": [{"member": "to *C (a back bond)", "r²SCAN+rVV10": -0.14, "CCSD(T) on a cluster": -0.08, "HSE06-D3(BJ)": -0.1, "rev-vdW-DF2": -0.1, "RPBE": 0.06, "ωB97M-V on a cluster": -0.09}, {"member": "to *CH (a dimer bond)", "r²SCAN+rVV10": -0.18, "CCSD(T) on a cluster": -0.12, "HSE06-D3(BJ)": -0.14, "rev-vdW-DF2": -0.13, "RPBE": 0.03, "ωB97M-V on a cluster": -0.13}], "agreement": {"margin": 0.03, "all methods but CCSD(T) on a cluster and RPBE and ωB97M-V on a cluster": {"on_each_member's_sign": {"agree": 2, "disagree": 0}, "on_each_pair's_order": {"agree": 0, "disagree": 0, "too_close_to_tell": 1}}, "all methods": {"on_each_member's_sign": {"agree": 0, "disagree": 1, "too_close_to_tell": 1}, "on_each_pair's_order": {"agree": 0, "disagree": 0, "too_close_to_tell": 1}}, "HSE06-D3(BJ) against r²SCAN+rVV10": {"on_each_member's_sign": {"agree": 2, "disagree": 0}, "on_each_pair's_order": {"agree": 1, "disagree": 0}, "mean_difference": 0.04, "mean_absolute_difference_as_percent_of_the_mean_size": 25.0, "mean_absolute_difference_in_changes_between_members_as_percent_of_their_mean_size": 0.0}, "rev-vdW-DF2 against r²SCAN+rVV10": {"on_each_member's_sign": {"agree": 2, "disagree": 0}, "on_each_pair's_order": {"agree": 0, "disagree": 0, "too_close_to_tell": 1}, "mean_difference": 0.045, "mean_absolute_difference_as_percent_of_the_mean_size": 28.1, "mean_absolute_difference_in_changes_between_members_as_percent_of_their_mean_size": 25.0}, "CCSD(T) on a cluster against r²SCAN+rVV10": {"on_each_member's_sign": {"agree": 2, "disagree": 0}, "on_each_pair's_order": {"agree": 1, "disagree": 0}, "mean_difference": 0.06, "mean_absolute_difference_as_percent_of_the_mean_size": 37.5, "mean_absolute_difference_in_changes_between_members_as_percent_of_their_mean_size": 0.0}, "RPBE against r²SCAN+rVV10": {"on_each_member's_sign": {"agree": 0, "disagree": 1, "too_close_to_tell": 1}, "on_each_pair's_order": {"agree": 0, "disagree": 0, "too_close_to_tell": 1}, "mean_difference": 0.205, "mean_absolute_difference_as_percent_of_the_mean_size": 128.1, "mean_absolute_difference_in_changes_between_members_as_percent_of_their_mean_size": 25.0}, "ωB97M-V on a cluster against r²SCAN+rVV10": {"on_each_member's_sign": {"agree": 2, "disagree": 0}, "on_each_pair's_order": {"agree": 1, "disagree": 0}, "mean_difference": 0.05, "mean_absolute_difference_as_percent_of_the_mean_size": 31.2, "mean_absolute_difference_in_changes_between_members_as_percent_of_their_mean_size": 0.0}}}, {"quantity": "the reaction energy, in eV", "methods_and_checks": ["Plane-wave PAW DFT on slabs in VASP 6.6.1, with no zero-point terms. A learned potential proposed the structures, r²SCAN+rVV10 converged them, and any other method is a single point on those. Where 17 saddles from the same search were set against experiments, mostly for small molecules on silicon and metals, r²SCAN+rVV10's energy from the gas was off by 0.38 eV on average (70% of their mean size), and too low in 16. Against seven measured activation energies of eliminations from silanes, halodisilanes and germanes in the gas, r²SCAN+rVV10 with zero-point terms was off by 0.18 eV on average (8%), and missed our mark on the changes between like reactions (0.28 eV off, or about 100% of their mean size). On those molecules ωB97M-V (7%) and CCSD(T) (5%) met our marks. The highest step of one atom's removal didn't predict the measured activation energies of eight whole etches of Si and SiO₂, and missed our mark. Three of those, all by halogens or their atoms, had a stage for which no path to a stable product was found, and the other five were off by 0.8 eV on average (about 80%). These checks, and any counts of repeated searches, are from calculations in our DFT code, another code. The quickest 26 of 28 steps that were searched afresh in both codes had the same sort of outcome, though in one a search found only a part of the path. Their r²SCAN+rVV10 barriers and other energies differed by a mean 0.018 eV (under 2%), and by at most 0.05 eV but for two reaction energies (0.13 and 0.28 eV), whose searches probably found different products. The other 2 weren't compared. RPBE has no dispersion term, so can put a state that dispersion binds, as it does a large adsorbed molecule, far too high. The methods' agreement is therefore also counted without it. A value “on a cluster” is a hybrid's on the slab, corrected to the named method on a cluster that is cut from it, and so isn't independent of that hybrid's."], "members": [{"member": "to *C (a back bond)", "r²SCAN+rVV10": 3.33, "CCSD(T) on a cluster": 3.51, "HSE06-D3(BJ)": 3.46, "rev-vdW-DF2": 3.37, "RPBE": 3.86, "ωB97M-V on a cluster": 3.43}, {"member": "to *CH (a dimer bond)", "r²SCAN+rVV10": 1.4, "CCSD(T) on a cluster": 1.61, "HSE06-D3(BJ)": 1.53, "rev-vdW-DF2": 1.52, "RPBE": 2.09, "ωB97M-V on a cluster": 1.5}], "agreement": {"margin": 0.03, "all methods but CCSD(T) on a cluster and RPBE and ωB97M-V on a cluster": {"on_each_member's_sign": {"agree": 2, "disagree": 0}, "on_each_pair's_order": {"agree": 1, "disagree": 0}}, "all methods": {"on_each_member's_sign": {"agree": 2, "disagree": 0}, "on_each_pair's_order": {"agree": 1, "disagree": 0}}, "HSE06-D3(BJ) against r²SCAN+rVV10": {"on_each_member's_sign": {"agree": 2, "disagree": 0}, "on_each_pair's_order": {"agree": 1, "disagree": 0}, "mean_difference": 0.13, "mean_absolute_difference_as_percent_of_the_mean_size": 5.5, "mean_absolute_difference_in_changes_between_members_as_percent_of_their_mean_size": 0.0}, "rev-vdW-DF2 against r²SCAN+rVV10": {"on_each_member's_sign": {"agree": 2, "disagree": 0}, "on_each_pair's_order": {"agree": 1, "disagree": 0}, "mean_difference": 0.08, "mean_absolute_difference_as_percent_of_the_mean_size": 3.4, "mean_absolute_difference_in_changes_between_members_as_percent_of_their_mean_size": 4.1}, "CCSD(T) on a cluster against r²SCAN+rVV10": {"on_each_member's_sign": {"agree": 2, "disagree": 0}, "on_each_pair's_order": {"agree": 1, "disagree": 0}, "mean_difference": 0.195, "mean_absolute_difference_as_percent_of_the_mean_size": 8.2, "mean_absolute_difference_in_changes_between_members_as_percent_of_their_mean_size": 1.6}, "RPBE against r²SCAN+rVV10": {"on_each_member's_sign": {"agree": 2, "disagree": 0}, "on_each_pair's_order": {"agree": 1, "disagree": 0}, "mean_difference": 0.61, "mean_absolute_difference_as_percent_of_the_mean_size": 25.8, "mean_absolute_difference_in_changes_between_members_as_percent_of_their_mean_size": 8.3}, "ωB97M-V on a cluster against r²SCAN+rVV10": {"on_each_member's_sign": {"agree": 2, "disagree": 0}, "on_each_pair's_order": {"agree": 1, "disagree": 0}, "mean_difference": 0.1, "mean_absolute_difference_as_percent_of_the_mean_size": 4.2, "mean_absolute_difference_in_changes_between_members_as_percent_of_their_mean_size": 0.0}}}]}